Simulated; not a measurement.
{"formula": "K2TlNpS4", "space_group": "P2/m", "property": "Mössbauer parameters", "of": {"nucleus": "237Np"}, "method": {"name": "r²SCAN+rVV10", "program": "dft", "known_error": "In our tests its isomer shifts missed 6 measured ones by 6 mm/s on average, of a range of 92."}, "notes": ["The parameters are for atoms at rest. They are calculated with harder PAW data than usual. Velocities are for the γ ray of 59.54 keV. The coupling is eQVzz, for the ground level's tabulated quadrupole moment Q of +3886 mb (Stone, IAEA, INDC(NDS)-0833, 2021).", "The isomer shift is against NpAl₂, from the density at the nucleus by a straight line that is fitted to the measured shifts of 6 sites. So few sites, of which only one is in a metal, make the known error itself unsure. The one of Np(VI) was missed by 16 mm/s when it was left out of the fit. We haven't compared this nucleus's calculated couplings with measured ones.", "Spin–orbit coupling is left out, which can move the gradients at and beside Tl and Np. In our tests it moved some heavy elements' by next to nothing, and Bi's in Bi₂Se₃ by over half.", "The gradients are those of the magnetic state, whose order, uneven filling of the orbitals or slight distortion can give a site a gradient or an asymmetry that the structure's symmetry forbids.", "The remaining notes are on the crystal's structure and ground state.", "A partly filled 5f shell has several states in r²SCAN, and a calculation can end in one that is up to 0.1 eV per atom above the lowest, with another gap and another ranking of the magnetic orders.", "The ground state's moments on neptunium are the spins alone, without the orbital moments that spin–orbit coupling brings. The real moments on neptunium, and their order, may be quite different, or they may vanish.", "r²SCAN puts the filled 5f levels of neptunium too high and the empty ones too low, so the real gap may be much wider than r²SCAN's.", "r²SCAN+rVV10 can choose the wrong magnetic order, or give one to a crystal that really has none."], "structure": {"cell": {"a": 7.484, "b": 4.121, "c": 7.486, "beta": 108.42}, "sites": [["K", "1a", 0, 0, 0], ["K", "1f", 0, 0.5, 0.5], ["Tl", "1e", 0.5, 0.5, 0], ["Np", "1g", 0.5, 0, 0.5], ["S", "2m", 0.2967, 0, 0.7168], ["S", "2n", 0.2945, 0.5, 0.2904]], "relaxed_in": "r²SCAN+rVV10", "starting_structure": "a calculated one from the Alexandria database"}, "values": {"sites": {"Np": {"isomer_shift_mm_per_s": -12, "quadrupole_coupling_mm_per_s": null}}}, "ground_state": {"method": "r²SCAN+rVV10", "program": "dft", "energy_above_hull_meV_per_atom": 76, "magnetic_order": "antiferromagnetic"}, "notes_on_the_results": {"notes": ["At Np the calculation gives a quadrupole coupling eQVzz of +37.28 mm/s, from Vzz = +19.1 at 72° to its shortest bond (to S) and η = 0.27, with Vzz in 10²¹ V/m².", "No quadrupole coupling is given as a value, since the f shell may be partly filled, and this calculation can't be relied on for which of its orbitals are filled.", "No hyperfine field is given, since at Np it usually comes mostly from the 5f electrons' orbital moment, which needs spin–orbit coupling."]}, "run_times": {"this_property": ["r²SCAN+rVV10 single point with electric field gradients (16 atoms, 100 k-points, spin-polarised, 800 eV cutoff): 3.2 min on 16 vCPUs (Intel Xeon)."]}}